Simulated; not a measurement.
{"material": "amorphous Zn₅₁Al₂₈In₂₁ oxide", "family": "amorphous oxide semiconductors", "design": {"base": "Zn", "second": "In", "second_percent": 21, "third": "Al", "third_percent": 28, "fourth": null, "fourth_percent": 0}, "nominal_atomic_percent": {"Al": 12.47, "In": 9.35, "O": 55.46, "Zn": 22.72}, "method": "One cell of this glass, which learned potentials quenched from the melt and DFT then relaxed. One cell's values scatter about the glass's. Springs kept the hot anions from pairing. So fast a quench leaves more disorder than a real glass has, and the composition may really crystallise or unmix. VASP then calculated the cells in r²SCAN+rVV10 at one k-point, without spin. A cell counts as relaxed if no force is over 0.15 eV/Å. A learned potential proposes how the ions follow a strain or a field, and directions in which it slides are pinned. That can leave one cell's modulus a fifth too high. The moduli are Voigt's averages, an upper bound. Neighbours are counted within 1.32 times the cation's usual distance to its three nearest anions, and their means are over the cations. The mean bond length averages each kind of bond's median. The formation energy is from the elements' crystals and molecules, whose runs had their own cutoff and k-meshes, with no correction. The electrons' responses are plain r²SCAN's. ε∞ is from our DFT code, by perturbation theory on a 3×3×3 mesh, with the cells as VASP had relaxed them. The ions' part of κ is VASP's, with Born charges from a finite field at one k-point. The spectrum is VASP's, of independent electrons on a 3×3×3 mesh, with the empty bands raised by HSE06's shift. Tauc's line is fitted where α is 30,000 to 200,000 per cm, and no gap is given where it ends well below the cells' lowest transitions. The index is at 633 nm, from our DFT code's ε∞, with that spectrum's dispersion.", "check_against_measurements": {"summary": "Against measurements on dense films and bulk glasses of oxides and oxynitrides, this method's mean error, and its root-mean-square error in a change, were: density 1% low and 5% (45 cases); Young's modulus 18% low and 21% (29 cases); index 1% high and 3% (34 cases); dielectric constant κ 3% low and 37% (76 cases); Tauc gap 13% low and 23% (31 cases, and 1 with no value). Over amorphous materials of all sorts, they were 1% high and 2% for 50 bond lengths, and 1% high and 13% for 53 coordination numbers. No formation energy or thermal conductivity was compared. Those cases had ε∞ from VASP's finite field at one k-point, so the index and κ with our DFT code's ε∞ haven't been compared with measurements.", "properties": {"density": {"bar": "met", "least_change_taken_as_resolved": "12%"}, "Young's modulus": {"bar": "missed, with an error in a change of 21% (23% among films), against a bar of 11% and 64% for predicting no change", "least_change_taken_as_resolved": "26%"}, "refractive index": {"bar": "missed, with an error in a change of 4.1% among films, against a bar of 3.5% and 19% for predicting no change", "least_change_taken_as_resolved": "7%"}, "dielectric constant κ": {"bar": "missed, with an error in a change of 37% (45% among films), against a bar of 15% and 90% for predicting no change", "least_change_taken_as_resolved": "57%"}, "mean bond length": {"bar": "missed, with an error in a change of 2.7% among films, against a bar of 2% and 22% for predicting no change", "least_change_taken_as_resolved": "4%"}, "mean coordination number": {"bar": "missed, with an error in a change of 13% (15% among films), against a bar of 10% and 69% for predicting no change", "least_change_taken_as_resolved": "17%"}}}, "atoms_in_the_cell": {"Al": 12, "In": 10, "O": 56, "Zn": 23}, "density_g_per_cm3": 5.277, "youngs_modulus_gpa": 101.823, "mean_coordination": 4.6, "mean_bond_length_angstrom": 1.98, "formation_energy_ev_per_atom": -2.093, "static_dielectric_constant": 13.752, "refractive_index": 2.002, "bulk_modulus_gpa": 97.139, "shear_modulus_gpa": 38.415, "electronic_dielectric_constant": 3.836, "hse06_gap_between_levels_at_gamma_ev": 2.285, "failures": [], "structure_from_the_learned_potential": {"cubic_cell_side_angstrom": 10.711, "positions_angstrom": {"Al": [[2.328, 0.556, 9.324], [2.751, 3.46, 6.794], [7.208, 9.182, 8.424], [4.664, 6.626, 10.606], [9.394, 6.746, 5.993], [5.684, 4.151, 3.766], [3.292, 8.952, 4.761], [5.238, 4.597, 8.763], [0.098, 9.212, 4.329], [3.455, 5.931, 4.804], [9.499, 7.656, 8.886], [7.395, 9.035, 0.469]], "In": [[10.617, 5.839, 0.732], [8.391, 3.275, 9.468], [5.439, 1.338, 9.968], [0.47, 2.5, 0.83], [0.63, 4.868, 4.46], [10.294, 1.297, 3.714], [8.575, 0.715, 6.458], [6.416, 7.01, 5.997], [5.573, 7.251, 2.704], [3.628, 7.022, 7.777]], "O": [[6.811, 3.774, 8.315], [8.567, 7.607, 1.391], [7.079, 7.938, 4.034], [10.555, 8.835, 9.591], [8.875, 10.183, 0.306], [6.07, 5.524, 10.268], [4.101, 3.585, 3.171], [6.97, 10.122, 1.957], [4.714, 3.271, 10.207], [1.04, 0.642, 8.134], [3.876, 7.951, 9.691], [9.895, 7.779, 4.673], [1.013, 7.608, 1.046], [8.15, 0.662, 4.424], [3.992, 0.41, 8.712], [3.707, 5.467, 9.429], [6.368, 0.945, 6.642], [2.551, 4.874, 5.805], [9.993, 5.456, 2.809], [9.141, 2.622, 7.191], [2.176, 1.952, 10.418], [1.531, 1.572, 2.617], [9.433, 2.179, 1.984], [4.64, 0.805, 3.951], [1.736, 8.842, 3.968], [2.263, 2.19, 5.683], [5.171, 5.782, 4.309], [6.788, 4.453, 2.433], [9.988, 9.882, 2.907], [7.869, 7.992, 9.624], [3.278, 10.089, 6.05], [8.827, 4.605, 0.397], [10.14, 6.08, 9.362], [2.143, 10.03, 10.568], [1.579, 3.761, 8.141], [10.03, 2.03, 9.813], [6.048, 8.788, 7.159], [4.153, 8.723, 3.191], [4.305, 3.441, 7.554], [6.367, 10.03, 9.811], [10.697, 10.679, 5.389], [10.548, 5.484, 6.279], [1.466, 4.366, 0.83], [8.534, 10.296, 8.086], [1.66, 7.295, 8.088], [4.437, 0.36, 0.91], [8.041, 5.753, 5.39], [5.908, 7.9, 0.762], [3.716, 7.46, 5.622], [6.576, 3.261, 4.997], [2.228, 5.931, 3.499], [8.8, 7.674, 7.289], [7.118, 2.229, 0.156], [5.377, 5.968, 7.453], [10.005, 3.245, 4.477], [3.971, 6.321, 1.515]], "Zn": [[2.764, 3.795, 9.883], [2.355, 7.649, 2.419], [0.801, 5.592, 7.98], [4.452, 9.558, 10.382], [6.024, 3.872, 0.78], [8.738, 6.93, 3.256], [3.148, 2.027, 3.947], [8.579, 3.888, 5.74], [5.147, 10.365, 2.546], [8.705, 3.987, 2.378], [1.7, 0.417, 6.31], [4.875, 10.439, 7.03], [1.693, 8.225, 9.84], [2.577, 0.586, 1.318], [6.292, 1.295, 4.64], [8.033, 9.622, 3.5], [5.971, 2.825, 6.851], [8.107, 0.953, 1.212], [0.196, 2.427, 8.032], [10.212, 8.946, 1.065], [9.938, 10.672, 9.389], [7.738, 6.292, 0.082], [2.997, 4.705, 2.036]]}}, "structure_relaxed_by_dft": {"cubic_cell_side_angstrom": 10.681, "positions_angstrom": {"Al": [[2.283, 0.549, 9.347], [2.748, 3.445, 6.786], [7.131, 9.187, 8.432], [4.611, 6.607, 10.562], [9.388, 6.665, 5.949], [5.678, 4.138, 3.749], [3.311, 8.976, 4.725], [5.209, 4.611, 8.715], [0.111, 9.178, 4.326], [3.458, 5.931, 4.798], [9.421, 7.598, 8.821], [7.414, 9.013, 0.487]], "In": [[10.586, 5.835, 0.711], [8.367, 3.29, 9.421], [5.373, 1.366, 9.949], [0.46, 2.5, 0.83], [0.659, 4.827, 4.44], [10.257, 1.28, 3.704], [8.557, 0.685, 6.432], [6.484, 6.995, 6.007], [5.572, 7.215, 2.7], [3.702, 7.15, 7.715]], "O": [[6.795, 3.803, 8.277], [8.524, 7.598, 1.4], [7.061, 7.929, 4.044], [10.506, 8.755, 9.505], [8.892, 10.161, 0.298], [6.035, 5.541, 10.219], [4.12, 3.52, 3.14], [6.975, 10.116, 1.947], [4.68, 3.302, 10.186], [0.992, 0.621, 8.151], [3.835, 7.974, 9.688], [9.9, 7.734, 4.67], [1.023, 7.581, 1.026], [8.118, 0.657, 4.402], [3.936, 0.418, 8.723], [3.679, 5.495, 9.362], [6.35, 0.928, 6.648], [2.568, 4.845, 5.778], [9.99, 5.426, 2.79], [9.095, 2.594, 7.175], [2.166, 1.959, 10.419], [1.513, 1.579, 2.642], [9.402, 2.181, 1.984], [4.579, 0.707, 4.014], [1.752, 8.869, 3.931], [2.249, 2.162, 5.697], [5.162, 5.753, 4.294], [6.771, 4.489, 2.418], [9.978, 9.85, 2.901], [7.828, 7.98, 9.598], [3.227, 10.02, 6.095], [8.796, 4.606, 0.388], [10.116, 6.038, 9.299], [2.001, 10.02, 10.605], [1.583, 3.751, 8.124], [9.993, 2.049, 9.786], [5.945, 8.736, 7.206], [4.154, 8.694, 3.15], [4.304, 3.419, 7.538], [6.363, 10.053, 9.819], [10.627, 10.627, 5.403], [10.541, 5.421, 6.266], [1.46, 4.365, 0.828], [8.516, 10.197, 8.034], [1.71, 7.327, 7.989], [4.406, 0.374, 0.927], [8.049, 5.703, 5.271], [5.873, 7.922, 0.761], [3.726, 7.473, 5.569], [6.567, 3.221, 4.959], [2.234, 5.912, 3.488], [8.669, 7.53, 7.235], [7.079, 2.244, 0.134], [5.367, 5.955, 7.393], [10.028, 3.204, 4.485], [3.968, 6.288, 1.509]], "Zn": [[2.741, 3.815, 9.865], [2.367, 7.633, 2.401], [0.874, 5.614, 7.947], [4.527, 9.485, 10.478], [6.018, 3.888, 0.765], [8.716, 6.881, 3.257], [3.134, 2.006, 3.961], [8.571, 3.845, 5.694], [5.161, 10.344, 2.546], [8.676, 3.985, 2.359], [1.66, 0.391, 6.324], [4.82, 10.445, 7.039], [1.686, 8.206, 9.78], [2.547, 0.572, 1.362], [6.255, 1.257, 4.632], [8.031, 9.583, 3.483], [5.974, 2.821, 6.826], [8.087, 0.973, 1.173], [0.187, 2.438, 8.004], [10.255, 8.961, 1.042], [9.943, 10.62, 9.324], [7.698, 6.281, 0.096], [2.999, 4.671, 2.033]]}}, "run_times": ["r²SCAN response to a field in our DFT code, 4 runs (101 atoms): 24 to 26 s each on one H100."]}